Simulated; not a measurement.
{"film": "Ir", "face": "Ir(111)", "precursor": "Ir(CH2CHCH2)3", "co_reactants": ["O2", "CH3OH"], "about": "A calculated cycle of thermal atomic layer deposition (ALD), in growth on one face of the film itself, so it says nothing of nucleation on another material. Its values are calculated, and use a measurement only where they say so. The precursor and the process may never have been tried, and volatility wasn't calculated. * marks an adsorbed species, (g) a gas and (s) a solid. Formulas show which atoms are joined, and no multiple bonds.", "caveat": "In rev-vdW-DF2's tests of this slab with Cl, CO and an adatom, a finer k-mesh than the energies' moved an energy of adsorption by up to 0.02 eV (1.0%), a wider cell (where the site was the same) by 0.05 eV (2.3%), and more held layers by 0.06 eV (2.9%), where the percentages are of those energies' mean size.", "series": ["Thermal ALD on Ir(111) with O2 and then CH3OH, in which the metal's precursor changes", "Thermal ALD on Ir(111) from Ir(CH2CHCH2)3, in which the co-reactant changes", "Thermal ALD from Ir(CH2CHCH2)3 and O2 and then CH3OH, in which the film or its face changes"], "conditions": "Ir(CH2CHCH2)3 at 10 Pa for 2 s, then O2 at 100 Pa for 10 s, then CH3OH at 100 Pa for 10 s, each followed by 5 s in vacuum.", "method": {"slab": "The slab was cut from the crystal at rev-vdW-DF2's lattice (a = 3.859 Å), and is 11.1 Å thick, with its lowest 67% of atoms held.", "dft": "Plane-wave PAW DFT in our DFT code. Each adsorbed fragment and each step was calculated alone on a slab about 11 to 14 Å wide. Learned potentials proposed poses and paths, and rev-vdW-DF2 gave the structures and the adsorbates' harmonic vibrations. r²SCAN+rVV10, optB88-vdW and RPBE are single points on those. optB88-vdW is close kin to rev-vdW-DF2, so their agreement shows little. RPBE has no dispersion, and can leave a molecule unbound on those structures, which acts as a false barrier to its landing, so its kinetics means little for bulky precursors.", "network": "The steps were listed by rule: the loss of each ligand, the scissions of small fragments, chosen transfers of H and of ligands, and the ways to volatile products. A step outside that list may be faster. A metal complex or silane that any of our cycles doses is taken only in the pose in which it lands, even where a step makes it on the face. Some have a form that is lower by 0.2 to about 2 eV, so such a step can be far too slow. A larger ligand breaks down only by the one or two routes that a rough search with the learned potential PET-MAD found easiest, and takes H in one order. That choice matters: for one Ru precursor, adding other cycles' carbon fragments cut the growth 7 to 600 times, and the precursor's own deposition thousands of times.", "rates": "Harmonic transition-state theory, on the adsorbates' own modes less a saddle's lowest, with those under 50 cm⁻¹ raised to that, and ideal gases with their full entropy. There's no tunnelling, and equivalent paths count once. Diffusion and a molecule's landing in its adsorbed state are assumed to have no barrier. An atom joins or leaves a solid, with no barrier, as a bare adatom. On a flat face a lone one usually lies well above the solid, so the last ligand may leave more easily at a real step or island. A metal atom can also do so with one of the face's O, as at a kink, and in a further run with one halogen. Either can give etching, which may or may not be real. Where DFT's layers of a compound film's own elements, or of Al or Zn, gather into islands, atoms also pass straight between those and the solids, which can speed etching as well as growth, though a step's values are a lone adatom's. Other atoms first have to leave theirs.", "simulation": "Our own mean-field rate equations, with 15 sites a nm² and nothing fitted to measurements, ran from the clean face for up to 100 cycles. Residues can go on building up for thousands, so even a growth that isn't marked as still changing may later fall, or stop. By-products never return, one with a metal, Si or B but no C or H leaves no faster than its vapour pressure in that functional allows (where it isn't also a reactant, and the calculated solids and 100 Pa of O2 can make it up; RPBE's is often many powers of ten above the others', and can give false etching), and the face keeps its structure. In a cycle, residues stay on top and block the face, and a solid that their chemical potentials favour is only noted. The precursor was also run by itself, on the steps that all its cycles on this face share, and once more with its metal's carbides, nitrides, oxides and phosphides free to grow and one atomic layer of the film within reach. Any carbon of its own can also become graphite, with no barrier, in a third such run, and in no other. In those three its own O, and its N except on a nitride, are crowded as its other fragments are. No other solid has a surface of its own, so the model can miss the growth of an oxide that ends a real window. The cycles ended sooner only where they repeated exactly, or were very slow to integrate. Any others are marked as still changing if their deposit varied by over 5% plus 0.005 atoms a nm² in the last 30, unless they swing. A swing's mean can depend on the time steps. Bare foreign adatoms that are under 1e-20 a site name no solid, unless the face also holds islands of them, or bare carbon chains.", "crowding": "A fragment's binding weakens as in DFT's layers of it, or of one with the same two or more atoms other than H, and steeply beyond the densest, which a small cell can make too sharp for a large ligand. Any other, and NH3, is raised by the layer's spreading pressure times its van der Waals footprint, and if it's volatile by at most its binding. Any attraction in DFT's layers is left out, unless single atoms gather into islands. A gas with a calculated vapour pressure counts as volatile above 1e-4 Pa, a sharp switch that can itself start or stop the growth. Only this cycle's own layers lend their curves, so another cycle on this face may crowd the same fragment differently. A molecule that may lie on top of the layer takes almost no room, so one that evaporates slowly can pile up past a layer. A metal complex's saddle is raised as its reactants are, and any other by the mean of its two sides. There are no hydrogen bonds between unlike species, so NH3 and H2O are hindered too much. In 5678 of our rev-vdW-DF2 calculations of a fragment or a saddle in a layer of another, made after this rule was chosen, the mean rise was 0.52 eV, and 0.80 eV by this rule, whose mean error was 0.50 eV (77% of the rises' mean size). 40% of those layers were of O, CO, Cl or F, and 75% on pure metals. A full layer can jam, since a step's products need their whole size in it, which can give a false lack of growth. Growth can be very sensitive to those sizes: making one residue 7% smaller cut one cycle's a hundredfold, and giving fragments that differ only in H their own sizes, in place of one, moved some onsets by over 200 K, in several functionals alike. The model also assumes that H crowds only H, that bare metal atoms crowd only each other, that a co-reactant's own O, N, halogen, Si, B, Al or Zn species crowd only each other (but for O beside a halide or oxide precursor), and that all the rest crowd each other. In DFT's layers those groups do crowd each other. The assumption stands in for a real layer's defects and for reactions on top of it, so the groups' amounts can add up to more than a real face holds. One further run has a single group. Where a layer was calculated in two cells, and its lone fragment binds more strongly in the wider one than in the narrower, that gain is left out, as is any smaller repulsion."}, "checks_against_measurements": ["This model missed our pass mark against published processes (70% of each outcome right, and temperatures within 50 K, better than guessing their median and 75% in order). So did an earlier version, whose cases guided its changes. It ran at its own doses, on flat faces, and is fitted to no case, but wasn't built blind to any. Growth counted, self-limited or not, at any temperature that the paper tried, unless one foreign solid stayed favoured. The figures are rev-vdW-DF2's. Its new cases are too few for a pass. Of 6 processes that grew the metal, it grew it in 3, but all of those are just old cases with one more dose. In 6 that grew an oxide or a nitride, it grew no metal, but nothing else either. For 7 precursors, its temperatures of decomposition were a mean 219 K from the published ones (42% of the absolute temperature; +162 K with its sign), or 120 K (23%; +40 K) if their carbon can become graphite, against 85 K for guessing their median. Many of the published ones are only upper bounds, and one is disputed. On the old cases, which are no test of the changes, it grew the metal in 19 of the 24 that did (RPBE in 4, and rev-vdW-DF2 in 2 if every adsorbate crowds every other), and wrongly in 3 of the 11 that didn't. It was off by 78 K (16%; +58 K) in 18 lowest reported temperatures of growth, against 47 K for guessing, and by 267 K (50%; +255 K) in 8 of decomposition, or 126 K (24%; +37 K) with graphite, against 86 K. Temperatures outside 50 to 650 °C count as those ends, and without graphite 9 of the 15 precursors didn't decompose below 650 °C. Most of the processes that grew the metal burn the ligands of Ru, Rh or Ir, and none confirms the model's growth from a chloride, or of a silicide or an aluminide.", "Against the tabulated enthalpies of 26 whole reactions of 12 precursors (halides, carbonyls and RuO₄), for each molecule of precursor, the mean absolute error was 1.57 eV (47% of the mean size) in rev-vdW-DF2, 1.59 (47%) in r²SCAN+rVV10, 1.94 (57%) in optB88-vdW and 1.76 (52%) in RPBE. Every one was too far uphill in every method, so the methods' spread doesn't show this error. VASP repeated three of them in all but RPBE, and was a further 0.05 to 0.36 eV uphill (2% to 13% of the error). In rev-vdW-DF2, 93 differences between them of over 0.3 eV (5.1 on average) were 15% off, and 95% had the right sign. So rev-vdW-DF2 missed our pass mark (0.5 eV and 15%). For 3 that burn two precursors' ligands, the mean absolute error was 5.53 eV (8.9% of the mean size) in rev-vdW-DF2, 4.46 (7.1%) in r²SCAN+rVV10, 5.67 (9.1%) in optB88-vdW and 4.88 (7.8%) in RPBE. So rev-vdW-DF2 missed our pass mark (the same).", "Against 15 barriers of small molecules on Ru, Rh, Ir and NiAl, derived from measurements (three are those of functionals that match molecular beams, one of them RPBE), the mean absolute error was 0.41 eV (46% of the mean size) in rev-vdW-DF2, 0.50 (55%) in r²SCAN+rVV10, 0.35 (39%) in optB88-vdW and 0.16 (18%) in RPBE. On average rev-vdW-DF2 put the 7 from the gas 0.56 eV (77%) too low, the 5 splittings on the surface 0.29 eV (31%) too low and the 3 recombinations 0.28 eV (22%) too high. In rev-vdW-DF2, 29 differences between them of over 0.2 eV (0.87 on average) were 58% off, and 86% had the right sign. So rev-vdW-DF2 missed our pass mark (0.2 eV and 25%, with differences under 50% off and 85% right in sign). RPBE met it. Trends between faces are barely tested. No measured case had a halogen, a precursor or a large ligand, or was on Mo or a silicide.", "Against 9 binding energies of H, O and small molecules on Ru, Rh and Ir, derived from measurements, the mean absolute error was 0.33 eV (29% of the mean size) in rev-vdW-DF2, 0.49 (43%) in r²SCAN+rVV10, 0.33 (29%) in optB88-vdW and 0.29 (25%) in RPBE. In rev-vdW-DF2, all of them were too strong. RPBE's error is mostly that of NH₃ and two alkanes, which it binds too weakly or not at all. In rev-vdW-DF2, 7 differences between them of over 0.2 eV (0.61 on average) were 25% off, and 100% had the right sign. So rev-vdW-DF2 missed our pass mark (0.2 eV and 25%, with differences under 50% off and 85% right in sign). Trends between faces are barely tested. No measured case had a halogen, a precursor or a large ligand, or was on Mo or a compound."], "this_network": {"fragments": 64, "steps": {"with a saddle": 129, "with an estimated top": 5, "left out for want of a value": 1}, "layers": 11, "left_out": ["CH3CH* + O* → CH3C* + OH*"]}, "how_steps_are_given": "Each functional's list is the reaction energy and the barrier (electronic, in eV), and log10 of the rate constant per second at 200, 300 and 400 °C. All are for the bare face, and count from reactants that lie apart, so crowding changes them. A rate is the constant times each reactant's coverage, and a landing's is for one site at its dose's pressure. The bonds and the prefactor are rev-vdW-DF2's, and the prefactor goes with the electronic barrier at 300 °C. The lists of fastest steps rank only scissions, chosen transfers and desorption, and not additions or most other reverse steps, which may be faster.", "cycle": {"simulation": "rev-vdW-DF2's at 225 °C", "outcome": "self-limited growth", "its last cycle's balance for each Ir atom, to two figures, without traces but with side reactions, which an endless supply of gas can make huge": "Ir(CH2CHCH2)3(g) + 26 CH3OH(g) + 16 O2(g) → Ir(s) + 15 CO2(g) + 1.8 HCHO(g) + 18 CO(g) + 50 H2(g) + 7.1 H2O(g)", "route": "One closed route along that cycle's net flows, for one unit of Ir. Others run beside it, so its net reaction needn't be the balance. On balance this route takes up no CH3OH.", "net": {"reaction": "Ir(CH2CHCH2)3(g) + 9 O2(g) → Ir(s) + 9 CO2(g) + 15/2 H2(g)", "electronic energy, and free energy at 200, 300 and 400 °C with each gas at 1 bar, in eV": {"rev-vdW-DF2": [-36.57, -41.08, -41.8, -42.55], "r²SCAN+rVV10": [-35.62, -40.14, -40.86, -41.6], "optB88-vdW": [-36.77, -41.29, -42.01, -42.75], "RPBE": [-36.08, -40.6, -41.32, -42.06]}, "agreement": "The functionals agree on the sign at 300 °C, where they differ by up to 1.15 eV, or 3% of its mean size.", "by_other_methods": {"about": "Enthalpy at 298 K, partly from measurement. The gases and the solid's free atoms are in each method, in Gaussians, with rev-vdW-DF2's vibrations. The atoms condense by their elements' measured enthalpies of sublimation (CRC Handbook, 2000), and a compound forms from its elements in rev-vdW-DF2. It has no spin–orbit coupling, whose lowering of a heavy atom would put deposition further downhill. No rate or simulation uses it. Against the tabulated enthalpies of 12 reductions of gaseous halides and oxides by H₂, the mean absolute error was 0.46 eV (20% of the mean size) in ωB97M-V, 0.55 (23%) in ωB97M(2) and 0.35 (15%) in CCSD(T). So ωB97M-V missed our pass mark (0.5 eV and 15%). On the 26 reactions by which the slabs' methods were checked, the mean absolute error was 0.72 eV (21% of the mean size) in ωB97M-V, 0.85 (25%) in ωB97M(2) and 0.32 (9.4%) in CCSD(T). On the 3 that burn ligands, the mean absolute error was 1.68 eV (2.7% of the mean size) in ωB97M-V, 1.68 (2.7%) in ωB97M(2) and 0.32 (2.1%) in CCSD(T) (on the 1 that gave a value). No scored case had Rh or Ir.", "enthalpy_at_25_°C_eV": {"CCSD(T)": -38.75, "ωB97M-V": -38.21, "ωB97M(2)": -37.83}}}, "doses": [{"dose": "Ir(CH2CHCH2)3", "sum": "Ir(CH2CHCH2)3(g) → Ir(s) + 3 CHCHC* + 9/2 H2(g)", "steps": [{"step": "Ir(CH2CHCH2)3(g) → Ir(CH2CHCH2)3*", "rev-vdW-DF2": [-1.47, 0.0, 3.7, 3.6, 3.6], "r²SCAN+rVV10": [-1.8, 0.0, 3.7, 3.6, 3.6], "optB88-vdW": [-1.54, 0.0, 3.7, 3.6, 3.6], "RPBE": [0.05, 0.05, -2.1, -1.9, -1.8]}, {"step": "Ir(CH2CHCH2)3* → Ir(CH2CHCH2)2* + CH2CHCH2*", "note": "Its top isn't a converged saddle, but is held where a learned potential's was.", "rev-vdW-DF2": [-3.04, 0.26, 10.5, 10.9, 11.2], "r²SCAN+rVV10": [-3.44, 0.1, 12.3, 12.3, 12.4], "optB88-vdW": [-2.91, 0.38, 9.3, 9.9, 10.3], "RPBE": [-2.09, 1.09, 1.7, 3.6, 5.0], "log10_prefactor": 13.2}, {"step": "Ir(CH2CHCH2)2* → Ir(CH2CHCH2)(CH2CHCH)* + H*", "rev-vdW-DF2": [-0.34, 0.4, 9.6, 10.1, 10.5], "r²SCAN+rVV10": [-0.47, 0.34, 10.3, 10.7, 11.0], "optB88-vdW": [-0.29, 0.51, 8.4, 9.2, 9.7], "RPBE": [-0.25, 0.5, 8.5, 9.2, 9.8], "bonds_at_the_saddle": "C–H 1.48 Å", "log10_prefactor": 13.7}, {"step": "Ir(CH2CHCH2)(CH2CHCH)* → Ir(CH2CHCH2)* + CH2CHCH*", "rev-vdW-DF2": [0.07, 0.47, 8.6, 9.5, 10.1], "r²SCAN+rVV10": [0.1, 0.56, 7.7, 8.7, 9.5], "optB88-vdW": [0.12, 0.48, 8.5, 9.4, 10.1], "RPBE": [-0.21, 0.3, 10.5, 11.1, 11.5], "bonds_at_the_saddle": "Ir–C 2.75 Å", "log10_prefactor": 13.7}, {"step": "Ir(CH2CHCH2)* → Ir(CH2CHCH)* + H*", "rev-vdW-DF2": [0.27, 0.88, 4.0, 5.5, 6.5], "r²SCAN+rVV10": [0.2, 0.84, 4.5, 5.8, 6.8], "optB88-vdW": [0.33, 0.98, 3.0, 4.6, 5.7], "RPBE": [0.59, 1.18, 0.8, 2.8, 4.2], "bonds_at_the_saddle": "C–H 1.45 Å", "log10_prefactor": 13.2}, {"step": "Ir(CH2CHCH)* → Ir* + CH2CHCH*", "rev-vdW-DF2": [0.17, 0.84, 3.4, 4.9, 6.0], "r²SCAN+rVV10": [0.16, 0.88, 3.0, 4.6, 5.7], "optB88-vdW": [0.22, 0.88, 3.0, 4.6, 5.7], "RPBE": [0.46, 1.17, 0.0, 2.1, 3.6], "bonds_at_the_saddle": "Ir–C 2.78 Å", "log10_prefactor": 12.3}, {"step": "CH2CHCH2* → CH2CCH2* + H*", "rev-vdW-DF2": [-0.05, 0.4, 9.6, 10.1, 10.5], "r²SCAN+rVV10": [-0.11, 0.35, 10.1, 10.6, 10.9], "optB88-vdW": [0.02, 0.51, 8.5, 9.2, 9.7], "RPBE": [0.02, 0.49, 8.7, 9.4, 9.8], "bonds_at_the_saddle": "C–H 1.49 Å", "log10_prefactor": 13.6}, {"step": "CH2CCH2* → CH2CCH* + H*", "rev-vdW-DF2": [-0.16, 0.41, 9.6, 10.2, 10.6], "r²SCAN+rVV10": [-0.2, 0.37, 10.0, 10.5, 10.8], "optB88-vdW": [-0.1, 0.5, 8.6, 9.3, 9.8], "RPBE": [-0.1, 0.47, 8.9, 9.6, 10.1], "bonds_at_the_saddle": "C–H 1.45 Å", "log10_prefactor": 13.7}, {"step": "CH2CHCH* → CH2CHC* + H*", "times": "2", "rev-vdW-DF2": [-0.2, 0.31, 10.7, 11.1, 11.4], "r²SCAN+rVV10": [-0.25, 0.27, 11.2, 11.5, 11.8], "optB88-vdW": [-0.16, 0.38, 10.0, 10.6, 11.0], "RPBE": [-0.17, 0.35, 10.4, 10.9, 11.2], "bonds_at_the_saddle": "C–H 1.50 Å", "log10_prefactor": 13.9}, {"step": "CH2CCH* → CH2C* + CH*", "rev-vdW-DF2": [-0.63, 0.81, 4.8, 6.3, 7.3], "r²SCAN+rVV10": [-0.77, 0.75, 5.4, 6.8, 7.7], "optB88-vdW": [-0.58, 0.85, 4.3, 5.9, 7.0], "RPBE": [-0.63, 0.81, 4.8, 6.3, 7.3], "bonds_at_the_saddle": "C–C 2.22 Å", "log10_prefactor": 13.4}, {"step": "CH2CHC* → CHCHC* + H*", "times": "2", "rev-vdW-DF2": [0.11, 0.71, 6.8, 7.9, 8.7], "r²SCAN+rVV10": [0.0, 0.63, 7.6, 8.6, 9.3], "optB88-vdW": [0.18, 0.81, 5.6, 7.0, 7.9], "RPBE": [0.2, 0.8, 5.8, 7.1, 8.0], "bonds_at_the_saddle": "C–H 1.46 Å", "log10_prefactor": 14.1}, {"step": "CH2C* → CHC* + H*", "rev-vdW-DF2": [0.66, 1.44, -0.1, 2.3, 4.0], "r²SCAN+rVV10": [0.58, 1.46, -0.4, 2.0, 3.8], "optB88-vdW": [0.72, 1.5, -0.8, 1.7, 3.5], "RPBE": [0.75, 1.55, -1.3, 1.3, 3.1], "bonds_at_the_saddle": "C–H 1.60 Å", "log10_prefactor": 14.9}, {"step": "CHC* + CH* → CHCHC*", "rev-vdW-DF2": [0.0, 1.27, -0.5, 1.8, 3.4], "r²SCAN+rVV10": [0.08, 1.4, -1.9, 0.7, 2.5], "optB88-vdW": [-0.05, 1.25, -0.3, 2.0, 3.6], "RPBE": [-0.01, 1.27, -0.6, 1.8, 3.4], "bonds_at_the_saddle": "C–C 2.00 Å", "log10_prefactor": 13.0}, {"step": "2 H* → H2*", "times": "9/2", "rev-vdW-DF2": [0.96, 1.01, 4.0, 6.0, 7.3], "r²SCAN+rVV10": [1.18, 1.19, 2.2, 4.4, 6.0], "optB88-vdW": [0.88, 0.95, 4.7, 6.5, 7.8], "RPBE": [0.77, 0.93, 4.9, 6.7, 7.9], "bonds_at_the_saddle": "H–H 0.76 Å", "log10_prefactor": 14.9}, {"step": "H2* → H2(g)", "times": "9/2", "rev-vdW-DF2": [0.05, 0.05, 11.1, 11.0, 11.0], "r²SCAN+rVV10": [0.06, 0.06, 11.0, 10.9, 10.9], "optB88-vdW": [0.06, 0.06, 11.0, 10.9, 10.9], "RPBE": [-0.02, 0.0, 11.8, 11.6, 11.5], "log10_prefactor": 11.4}, {"step": "Ir* → Ir(s)", "reaction_energy_eV": {"rev-vdW-DF2": -1.83, "r²SCAN+rVV10": -1.93, "optB88-vdW": -1.73, "RPBE": -1.72}}]}, {"dose": "O2", "sum": "3 CHCHC* + 9 O2(g) → 9 CO2(g) + 3 H2(g)", "steps": [{"step": "O2(g) → O2*", "times": "9", "rev-vdW-DF2": [-1.59, 0.0, 5.2, 5.1, 5.1], "r²SCAN+rVV10": [-1.55, 0.0, 5.2, 5.1, 5.1], "optB88-vdW": [-1.61, 0.0, 5.2, 5.1, 5.1], "RPBE": [-0.87, 0.0, 5.2, 5.1, 5.1]}, {"step": "O2* → 2 O*", "times": "9", "rev-vdW-DF2": [-2.37, 0.13, 11.9, 12.1, 12.3], "r²SCAN+rVV10": [-2.57, 0.22, 10.9, 11.3, 11.6], "optB88-vdW": [-2.37, 0.1, 12.2, 12.4, 12.5], "RPBE": [-2.16, 0.13, 11.8, 12.1, 12.2], "bonds_at_the_saddle": "O–O 1.68 Å", "log10_prefactor": 13.2}, {"step": "CHCHC* + O* → CCHCHO*", "times": "3", "rev-vdW-DF2": [-0.27, 1.24, 0.0, 2.3, 3.9], "r²SCAN+rVV10": [-0.21, 1.4, -1.7, 0.9, 2.7], "optB88-vdW": [-0.34, 1.2, 0.5, 2.7, 4.2], "RPBE": [-0.44, 1.25, 0.0, 2.3, 3.9], "bonds_at_the_saddle": "C–O 2.19 Å", "log10_prefactor": 13.2}, {"step": "CCHCHO* → CCHCO* + H*", "times": "3", "rev-vdW-DF2": [-0.08, 0.65, 7.9, 8.9, 9.6], "r²SCAN+rVV10": [-0.07, 0.68, 7.5, 8.5, 9.3], "optB88-vdW": [-0.04, 0.71, 7.1, 8.3, 9.1], "RPBE": [-0.16, 0.56, 8.8, 9.6, 10.2], "bonds_at_the_saddle": "C–H 1.46 Å", "log10_prefactor": 14.5}, {"step": "CCHCO* → CHC* + CO*", "times": "3", "rev-vdW-DF2": [-0.43, 0.69, 6.9, 8.1, 8.9], "r²SCAN+rVV10": [-0.61, 0.68, 7.0, 8.2, 9.0], "optB88-vdW": [-0.43, 0.67, 7.1, 8.3, 9.1], "RPBE": [-0.52, 0.69, 6.9, 8.2, 9.0], "bonds_at_the_saddle": "C–C 2.06 Å", "log10_prefactor": 14.2}, {"step": "CHC* + O* → CHCO*", "times": "3", "rev-vdW-DF2": [-0.66, 1.32, -1.1, 1.3, 3.0], "r²SCAN+rVV10": [-0.48, 1.48, -2.9, -0.1, 1.8], "optB88-vdW": [-0.74, 1.29, -0.9, 1.5, 3.2], "RPBE": [-0.95, 1.3, -1.0, 1.5, 3.1], "bonds_at_the_saddle": "C–O 2.00 Å", "log10_prefactor": 12.9}, {"step": "CHCO* → CO* + CH*", "times": "3", "rev-vdW-DF2": [-1.31, 0.41, 9.4, 10.1, 10.6], "r²SCAN+rVV10": [-1.49, 0.37, 9.9, 10.5, 10.9], "optB88-vdW": [-1.3, 0.44, 9.2, 9.9, 10.4], "RPBE": [-1.37, 0.39, 9.6, 10.3, 10.8], "bonds_at_the_saddle": "C–C 1.66 Å", "log10_prefactor": 13.7}, {"step": "CH* + O* → HCO*", "times": "3", "rev-vdW-DF2": [0.29, 1.7, -4.9, -1.7, 0.5], "r²SCAN+rVV10": [0.35, 1.84, -6.3, -2.9, -0.5], "optB88-vdW": [0.21, 1.69, -4.7, -1.6, 0.6], "RPBE": [0.12, 1.67, -4.5, -1.4, 0.8], "bonds_at_the_saddle": "C–O 1.88 Å", "log10_prefactor": 13.2}, {"step": "HCO* → CO* + H*", "times": "3", "rev-vdW-DF2": [-1.07, 0.51, 8.8, 9.6, 10.2], "r²SCAN+rVV10": [-1.16, 0.61, 7.7, 8.8, 9.5], "optB88-vdW": [-1.07, 0.5, 8.9, 9.7, 10.3], "RPBE": [-1.24, 0.36, 10.4, 10.9, 11.3], "bonds_at_the_saddle": "C–H 1.18 Å", "log10_prefactor": 14.1}, {"step": "CO* + O* → CO2*", "times": "9", "rev-vdW-DF2": [0.8, 1.28, -0.9, 1.5, 3.2], "r²SCAN+rVV10": [0.99, 1.42, -2.3, 0.4, 2.2], "optB88-vdW": [0.75, 1.3, -1.0, 1.4, 3.0], "RPBE": [0.36, 1.35, -1.5, 1.0, 2.7], "bonds_at_the_saddle": "O–C 1.76 Å", "log10_prefactor": 12.8}, {"step": "CO2* → CO2(g)", "times": "9", "rev-vdW-DF2": [0.17, 0.17, 12.3, 12.5, 12.6], "r²SCAN+rVV10": [0.26, 0.26, 11.4, 11.7, 11.9], "optB88-vdW": [0.22, 0.22, 11.8, 12.0, 12.2], "RPBE": [-0.1, 0.0, 13.0, 13.1, 13.1], "log10_prefactor": 14.0}, {"step": "2 H* → H2*", "times": "3", "values": "as above"}, {"step": "H2* → H2(g)", "times": "3", "values": "as above"}]}]}, "competing_reactions": {"fastest_steps_of_each_reactant_and_ligand": {"Ir(CH2CHCH2)3*": [{"step": "Ir(CH2CHCH2)3* → Ir(CH2CHCH2)2* + CH2CHCH2*", "values": "as above"}, {"step": "Ir(CH2CHCH2)3* → Ir(CH2CHCH2)2(CH2CCH2)* + H*", "rev-vdW-DF2": [-2.81, 0.48, 9.4, 10.1, 10.7], "r²SCAN+rVV10": [-3.15, 0.42, 10.0, 10.6, 11.1], "optB88-vdW": [-2.63, 0.5, 9.1, 9.9, 10.5], "RPBE": [-1.61, 0.49, 9.2, 10.0, 10.5], "bonds_at_the_saddle": "C–H 1.83 Å", "log10_prefactor": 14.3}, {"step": "Ir(CH2CHCH2)3* → Ir(CH2CHCH2)2(CH2CHCH)* + H*", "rev-vdW-DF2": [-2.65, 0.33, 9.6, 10.1, 10.5], "r²SCAN+rVV10": [-3.02, 0.24, 10.6, 10.9, 11.2], "optB88-vdW": [-2.44, 0.4, 8.8, 9.5, 10.0], "RPBE": [-1.4, 0.85, 4.1, 5.6, 6.6], "bonds_at_the_saddle": "C–H 1.40 Å", "log10_prefactor": 13.0}, {"step": "Ir(CH2CHCH2)3* → Ir(CH2CHCH2)3(g)", "rev-vdW-DF2": [1.47, 1.47, 2.5, 5.2, 7.1], "r²SCAN+rVV10": [1.8, 1.8, -1.0, 2.3, 4.6], "optB88-vdW": [1.54, 1.54, 1.8, 4.6, 6.6], "RPBE": [-0.05, 0.0, 13.0, 13.1, 13.1], "log10_prefactor": 18.1}], "O2*": [{"step": "O2* → 2 O*", "values": "as above"}, {"step": "O2* → O2(g)", "rev-vdW-DF2": [1.59, 1.59, 0.3, 3.2, 5.1], "r²SCAN+rVV10": [1.55, 1.55, 0.8, 3.6, 5.5], "optB88-vdW": [1.61, 1.61, 0.2, 3.0, 5.0], "RPBE": [0.87, 0.87, 8.0, 9.5, 10.5], "log10_prefactor": 17.2}], "CH3OH*": [{"step": "CH3OH* → CH3OH(g)", "rev-vdW-DF2": [0.71, 0.71, 9.6, 10.7, 11.4], "r²SCAN+rVV10": [0.9, 0.9, 7.5, 9.0, 10.0], "optB88-vdW": [0.73, 0.73, 9.4, 10.5, 11.3], "RPBE": [0.04, 0.04, 13.0, 13.1, 13.1], "log10_prefactor": 16.9}, {"step": "CH3OH* → CH2OH* + H*", "rev-vdW-DF2": [-0.22, 0.72, 6.8, 7.9, 8.7], "r²SCAN+rVV10": [-0.32, 0.75, 6.5, 7.7, 8.5], "optB88-vdW": [-0.16, 0.81, 5.9, 7.1, 8.1], "RPBE": [-0.01, 0.75, 6.5, 7.7, 8.5], "bonds_at_the_saddle": "C–H 1.53 Å", "log10_prefactor": 14.3}, {"step": "CH3OH* → CH3O* + H*", "rev-vdW-DF2": [0.16, 0.7, 6.9, 7.8, 8.5], "r²SCAN+rVV10": [0.09, 0.77, 6.2, 7.2, 8.0], "optB88-vdW": [0.17, 0.73, 6.6, 7.6, 8.3], "RPBE": [0.36, 0.81, 5.7, 6.9, 7.7], "bonds_at_the_saddle": "O–H 1.46 Å", "log10_prefactor": 14.0}], "CH2CHCH2*": [{"step": "CH2CHCH2* → CH2CCH2* + H*", "values": "as above"}, {"step": "CH2CHCH2* → CH2CHCH* + H*", "rev-vdW-DF2": [-0.1, 0.47, 8.6, 9.2, 9.7], "r²SCAN+rVV10": [-0.18, 0.43, 9.0, 9.6, 10.0], "optB88-vdW": [-0.02, 0.59, 7.3, 8.2, 8.8], "RPBE": [-0.01, 0.57, 7.5, 8.3, 8.9], "bonds_at_the_saddle": "C–H 1.47 Å", "log10_prefactor": 13.3}, {"step": "CH2CHCH2* + O* → CH2CHCH* + OH*", "rev-vdW-DF2": [0.15, 1.38, -0.7, 1.7, 3.3], "r²SCAN+rVV10": [0.11, 1.49, -1.8, 0.7, 2.5], "optB88-vdW": [0.23, 1.42, -1.1, 1.3, 3.0], "RPBE": [0.19, 1.42, -1.0, 1.3, 3.0], "bonds_at_the_saddle": "C–H 1.43 Å, H–O 1.19 Å", "log10_prefactor": 13.8}]}, "the_precursor_alone": {"about": "One dose and purge of the precursor on the clean face at 400 °C, in rev-vdW-DF2's simulation.", "gases_given_off_less_taken_up_per_nm2": {"H2(g)": 6.5, "Ir(CH2CHCH2)3(g)": -1.4, "C2H2(g)": 1.1}, "left_on_each_nm2": {"CHCHC*": 2.8, "C*": 0.86, "CH*": 0.49, "C2*": 0.38, "CHC*": 0.086}, "one_of_its_routes": "Ir(CH2CHCH2)3(g) → Ir(s) + 3 CHCHC* + 9/2 H2(g)", "steps": [{"step": "Ir(CH2CHCH2)3(g) → Ir(CH2CHCH2)3*", "values": "as above"}, {"step": "Ir(CH2CHCH2)3* → Ir(CH2CHCH2)2* + CH2CHCH2*", "values": "as above"}, {"step": "Ir(CH2CHCH2)2* → Ir(CH2CHCH2)(CH2CHCH)* + H*", "values": "as above"}, {"step": "Ir(CH2CHCH2)(CH2CHCH)* → Ir(CH2CHCH2)* + CH2CHCH*", "values": "as above"}, {"step": "Ir(CH2CHCH2)* → Ir(CH2CHCH)* + H*", "values": "as above"}, {"step": "Ir(CH2CHCH)* → Ir* + CH2CHCH*", "values": "as above"}, {"step": "CH2CHCH2* → CH2CCH2* + H*", "values": "as above"}, {"step": "CH2CCH2* → CH2CCH* + H*", "values": "as above"}, {"step": "CH2CHCH* → CH2CHC* + H*", "times": "2", "values": "as above"}, {"step": "CH2CCH* → CH2C* + CH*", "values": "as above"}, {"step": "CH2CHC* → CHCHC* + H*", "times": "2", "values": "as above"}, {"step": "CH2C* → CHC* + H*", "values": "as above"}, {"step": "CHC* + CH* → CHCHC*", "values": "as above"}, {"step": "2 H* → H2*", "times": "9/2", "values": "as above"}, {"step": "H2* → H2(g)", "times": "9/2", "values": "as above"}, {"step": "Ir* → Ir(s)", "values": "as above"}]}, "by_thermodynamics": {"about": "Each reactant's most favourable overall reaction by itself or with the film, whatever its rate, among the calculated solids and this network's gases, by rev-vdW-DF2's free energy at 300 °C.", "Ir(CH2CHCH2)3": {"reaction": "Ir(CH2CHCH2)3(g) → Ir(s) + 21/4 C(s) + 15/4 CH4(g)", "electronic energy, and free energy at 200, 300 and 400 °C with each gas at 1 bar, in eV": {"rev-vdW-DF2": [-5.59, -7.32, -7.64, -7.96], "r²SCAN+rVV10": [-5.74, -7.47, -7.79, -8.11], "optB88-vdW": [-5.63, -7.36, -7.69, -8.0], "RPBE": [-5.03, -6.76, -7.09, -7.4]}, "agreement": "The functionals agree on the sign at 300 °C, where they differ by up to 0.70 eV, or 9% of its mean size."}, "O2": {"reaction": "Ir(s) + O2(g) → IrO2(s)", "electronic energy, and free energy at 200, 300 and 400 °C with each gas at 1 bar, in eV": {"rev-vdW-DF2": [-2.81, -1.81, -1.61, -1.41], "r²SCAN+rVV10": [-2.98, -1.98, -1.78, -1.58], "optB88-vdW": [-3.06, -2.06, -1.87, -1.67], "RPBE": [-1.8, -0.8, -0.61, -0.41]}, "agreement": "The functionals agree on the sign at 300 °C, where they differ by up to 1.26 eV, or 86% of its mean size."}, "CH3OH": {"reaction": "CH3OH(g) → 1/4 CO2(g) + 3/4 CH4(g) + 1/2 H2O(g)", "electronic energy, and free energy at 200, 300 and 400 °C with each gas at 1 bar, in eV": {"rev-vdW-DF2": [-0.68, -0.99, -1.04, -1.09], "r²SCAN+rVV10": [-0.7, -1.01, -1.06, -1.11], "optB88-vdW": [-0.68, -0.99, -1.04, -1.1], "RPBE": [-0.78, -1.09, -1.15, -1.2]}, "agreement": "The functionals agree on the sign at 300 °C, where they differ by up to 0.11 eV, or 10% of its mean size."}}, "decomposition_in_the_gas": {"method": "Single points in Gaussian bases in our DFT code, on PBE0-D3(BJ) structures, for the single steps that a search with the learned potential OrbMol-v2 found likeliest. Saddles have transition-state theory's rates, and bonds that break without one a ceiling, from rejoining at every collision. The rates are for 10 Pa of the vapour in 100 Pa of N2, and are forward ones alone, so less is lost where the products rejoin. Surfaces, chains and routes of several steps aren't counted, and can be far faster. Against 5 measured rates of silanes' and aluminium alkyls' eliminations at high pressure, the rates were off by a mean factor of 18.1 in ωB97M-V, 19.8 in PBE0-D3(BJ) and 86.0 in r²SCAN-D4. As free-energy barriers, in ωB97M-V, 8 differences between them of over 0.2 eV (0.68 on average) were 29% off, and 100% had the right sign. So ωB97M-V missed our pass mark (tenfold, with differences under 50% off and 85% right in sign). No transition metal's rate was checked, nor the slowing at low pressure. These rates aren't in the simulation.", "Ir(CH2CHCH2)3": {"no_result": "It isn't given here."}, "O2": {"fastest_at_400_°C": "O2 → 2 O", "log10 of a ceiling on the calculated channels' forward rate per second at 200, 300 and 400 °C": {"ωB97M-V": [-48.3, -38.7, -32.0], "PBE0-D3(BJ)": [-49.1, -39.4, -32.5], "r²SCAN-D4": [-51.4, -41.2, -34.1], "ωB97M(2)": [-47.9, -38.4, -31.7], "CCSD(T)": [-45.8, -36.6, -30.2]}}, "CH3OH": {"fastest_at_400_°C": "CH3OH → CH3 + OH", "log10 of a ceiling on the calculated channels' forward rate per second at 200, 300 and 400 °C": {"ωB97M-V": [-27.2, -20.1, -15.0], "PBE0-D3(BJ)": [-26.3, -19.3, -14.4], "r²SCAN-D4": [-24.5, -17.9, -13.2], "ωB97M(2)": [-27.5, -20.3, -15.2], "CCSD(T)": [-26.8, -19.7, -14.8]}}}}, "simulated_growth": {"about": "Simulated every 25 °C. Growth is the metal's atoms a nm² in the last cycle, and counts from 0.15. It's unlimited, as in chemical vapour deposition, if it's over 30 or if a dose of the precursor by itself still deposits over a quarter as much after 200 to 1,900 s of it, on the shared steps, which lack any traps or routes that this cycle's add. That deposit may then still be changing, by tenfold or more. What one reactant deposits otherwise is named at about that share, and etching is a net loss of the metal. Such rates assume an endless supply of gas. Self-limited growth needn't be saturated, since the cycle may clear the residues that stop a reactant by itself. A window is where growth is self-limited, the metal's share of the deposit is within 9 at.% of the film's, the precursor doesn't go on depositing with its residues, and no foreign solid is named. One is named only if it's favoured at the end of every dose (in unlimited growth, of the precursor's), among the elements and the incomplete set of compounds, nearly all binary, that were calculated. The face also has to hold over one atom a nm² of each of its foreign elements, even if only in whole ligands, so a solid may be favoured within a window too. Of several, the one that gains most for each of its atoms is named, though another may be more stable. Wherever growth passed those tests as self-limited, up to five cycles were also run with the precursor's dose 100 times as long, and likewise with that of any co-reactant with Al or Zn. The precursor's part of a deposit is its metal, and that co-reactant's is all the rest. Unless that part was then under 4.5 atoms a nm², or under 7.5 times the usual growth, whole runs followed with the dose 10 and 100 times as long, and one that swings gives its mean. A rise from one length to the next is steep if each usual dose's length adds over 0.15 atoms a nm², and over a quarter of the usual growth. Growth doesn't count as self-limited where that part passes 45 atoms a nm² (80 for the precursor on a metal, with a co-reactant of Si or B, or with one of Al or Zn where the precursor alone deposits under 0.15) with or after a steep rise, even if it then levels off. Where the hundredfold dose gave under 45, but over 13.5 and over 22.5 times the usual growth, a dose 1,000 times as long was run too, which counts only if its own rise is steep. All those runs start from the clean face, which a longer dose can poison sooner, so a rise can be missed. The amounts are given up to 400 °C, and not for the further runs. All four functionals put every checked deposition from a halide, a carbonyl or RuO4 too far uphill, by about half of its enthalpy's mean size, so a lack of growth, or etching, may be false even where they agree.", "doubt": "As the precursor lands, a ligand already lets go of much of its hold on the metal, so its binding includes that, and its first barriers aren't those of the whole molecule. Whether a search finds such a form is partly chance, and can make similar precursors' binding differ by over 2 eV. The precursor's carbon has no sink in the model's main runs, so any that stays shuts the face, and limits the growth by assumption. A lack of deposition by the precursor alone, or a window's upper end, is therefore no sign that it's stable. In the other limit, if its carbon can also become graphite with no barrier, which may be too easy, the precursor alone first goes on depositing at 200 °C in rev-vdW-DF2. Only bare C atoms and chains become graphite, so any other fragments can jam the face, and delay that by over 100 K. IrO2 or IrO3 leaves as fast as its vapour pressure in the model allows at 325 to 650 °C in rev-vdW-DF2; 500 to 650 °C in r²SCAN+rVV10; 325 to 650 °C in optB88-vdW. That rate is an upper bound, and the pressure can be several powers of ten off, so any etching, onset or end of growth there is unsure. Up to 400 °C the film is etched as IrO3 in only some functionals (375 to 400 °C in rev-vdW-DF2; 400 °C in optB88-vdW; 50 to 400 °C in RPBE), so that may be their error. At 50 °C that gas's vapour pressure is about 1e-21 Pa in rev-vdW-DF2, 1e-30 Pa in r²SCAN+rVV10, 1e-22 Pa in optB88-vdW and 1e2 Pa in RPBE.", "rev-vdW-DF2": {"°C": [100, 150, 200, 250, 300, 350, 400], "Ir in a cycle": [0.27, 0.27, 0.82, 1.2, 0.73, -0.043, -6.3], "Ir from the precursor alone, with no sink for its carbon": [0, 0, 0.0084, 0.017, 0.035, 0.084, 0.23], "Ir from the precursor alone, if its residues can form solids, and its carbon graphite, with no barrier": [0, 0, 2.0, 4.4, 37, 570, 6700], "atoms a nm² in a cycle with longer doses of Ir(CH2CHCH2)3": {"325 °C": {"times as long": [1, 10, 100], "Ir": [0.43, 0.87, 5.2]}}, "earlier_cycles_that_did_grow_where_the_last_doesn't,_if_ten_or_more": {"50 °C": 14}, "C left in broken ligands by its first dose": [9.0, 12, 12, 12, 12, 11, 10], "at_50_°C_where_the_cycles_give_no_growth": {"left_on_each_nm2": {"O*": 10, "CH2CCH*": 2.8, "CH*": 1.1, "CCHCO*": 0.56}, "most_limiting_step": "CH* + OH* → CHOH*, in the dose and purge of O2. Its barrier on the bare face is 0.92 eV. Made ten times faster both ways, it raises the growth a few cycles later from 0.025 to 0.33, the most of 38 tried that pile up no residue. Over the last 20 of 200 more cycles the mean growth is 0.33 with that haste, and 0.024 without."}}, "r²SCAN+rVV10": {"outcomes": {"50 to 100 °C": "no growth of Ir, with solid C favoured", "125 to 200 °C": "self-limited growth, with solid C favoured", "225 to 300 °C": "self-limited growth", "325 to 600 °C": "unlimited growth, with solid C favoured", "625 to 650 °C": "etching"}, "°C": [100, 150, 200, 250, 300, 350, 400], "Ir in a cycle": [0.14, 0.81, 1.4, 1.5, 1.7, 1.3, 1.2], "Ir from the precursor alone, with no sink for its carbon": [0.028, 0, 0, 0.026, 0.2, 0.69, 1.1], "Ir from the precursor alone, if its residues can form solids, and its carbon graphite, with no barrier": [0.028, 0, 0, 1.7, 4.9, 49, 570], "atoms a nm² in a cycle with longer doses of Ir(CH2CHCH2)3": {"300 °C": {"times as long": [1, 10, 100], "Ir": [1.7, 3.4, 20]}}, "still_changing_in_the_last_cycle": "100 °C", "earlier_cycles_that_did_grow_where_the_last_doesn't,_if_ten_or_more": {"100 °C": 99}, "C left in broken ligands by its first dose": [8.7, 12, 13, 12, 12, 12, 12], "at_100_°C_where_the_cycles_give_no_growth": {"left_on_each_nm2": {"O*": 8.1, "CH3CO*": 3.6, "CH*": 2.6, "CH3C*": 0.57}, "most_limiting_step": "CH* + OH* → CHOH*, in the dose and purge of O2. Its barrier on the bare face is 1.02 eV. Made ten times faster both ways, it raises the growth a few cycles later from 0.12 to 0.38, the most of 42 tried that pile up no residue. Over the last 20 of 200 more cycles the mean growth is 0.35 with that haste, and 0.048 without."}}, "optB88-vdW": {"outcomes": {"50 to 75 °C": "no growth of Ir, with solid C favoured", "100 to 125 °C": "self-limited growth, with solid C favoured", "150 to 300 °C": "self-limited growth", "325 to 350 °C": "unlimited growth, with solid C favoured", "375 °C": "no growth of Ir", "400 to 650 °C": "etching"}, "°C": [100, 150, 200, 250, 300, 350, 400], "Ir in a cycle": [0.18, 0.23, 0.8, 0.72, 0.34, 0.23, -1.2], "Ir from the precursor alone, with no sink for its carbon": [0, 0, 0, 0.0094, 0.035, 0.14, 0.59], "Ir from the precursor alone, if its residues can form solids, and its carbon graphite, with no barrier": [0, 0.0062, 0.85, 4.1, 30, 450, 5000], "still_changing_in_the_last_cycle": "50 to 75 °C", "earlier_cycles_that_did_grow_where_the_last_doesn't,_if_ten_or_more": {"50 °C": 19, "75 °C": 75}, "C left in broken ligands by its first dose": [8.8, 12, 12, 12, 12, 11, 9.3], "at_75_°C_where_the_cycles_give_no_growth": {"left_on_each_nm2": {"O*": 7.0, "CH3CO*": 4.9, "CO*": 0.74, "CH*": 0.3}}}, "RPBE": {"outcomes": {"50 to 650 °C": "etching"}, "°C": [100, 150, 200, 250, 300, 350, 400], "Ir in a cycle": [-40, -280, -1300, -4600, -12000, -26000, -49000], "Ir from the precursor alone, with no sink for its carbon": [0, 0, 0, 0, 0, 0, 0], "Ir from the precursor alone, if its residues can form solids, and its carbon graphite, with no barrier": [0, 0, 0, 0, 0, 0, 0], "C left in broken ligands by its first dose": [0, 0, 0, 0, 0, 0.0058, 0.012]}, "rev-vdW-DF2, if every adsorbate crowds every other": {"50 to 75 °C": "no growth of Ir, with solid C favoured", "100 °C": "no growth of Ir, with solid IrO2 favoured", "125 to 200 °C": "no growth of Ir, with solid C favoured", "225 to 250 °C": "no growth of Ir, with solid IrO2 favoured", "275 °C": "self-limited growth, with solid C favoured", "300 to 325 °C": "self-limited growth", "350 °C": "unlimited growth, with solid C favoured", "375 to 650 °C": "etching"}}, "one_simulated_cycle": {"about": "Cycle 3 of rev-vdW-DF2's simulation at 225 °C, on each nm². Only the largest amounts are given.", "doses": [{"dose": "Ir(CH2CHCH2)3", "gases_given_off_less_taken_up": {"CO(g)": 6.5, "H2(g)": 4.7, "Ir(CH2CHCH2)3(g)": -1.2}, "left_after_its_purge": {"CH*": 2.8, "CHCHC*": 2.5}}, {"dose": "O2", "gases_given_off_less_taken_up": {"O2(g)": -18, "CO2(g)": 11, "H2O(g)": 3.8, "H2(g)": 0.26}, "left_after_its_purge": {"O*": 11}}, {"dose": "CH3OH", "gases_given_off_less_taken_up": {"H2(g)": 53, "CH3OH(g)": -30, "CO(g)": 14, "CO2(g)": 6.8, "H2O(g)": 4.4, "HCHO(g)": 2.1}, "left_after_its_purge": {"CO*": 6.5, "CH*": 0.14}}]}, "simulated_window_up_to_400_°C": {"rev-vdW-DF2": "125 to 325 °C", "r²SCAN+rVV10": "225 to 300 °C", "optB88-vdW": "150 to 300 °C", "RPBE": "none", "agreement": "The functionals disagree on whether there is one.", "rev-vdW-DF2, if every adsorbate crowds every other": "300 to 325 °C", "rev-vdW-DF2, if the steps whose tops weren't found have no barrier": "125 to 325 °C", "what the precursor's own deposition leaves of each window if its carbon can also become graphite with no barrier": {"rev-vdW-DF2": "125 to 175 °C", "r²SCAN+rVV10": "225 °C", "optB88-vdW": "150 to 175 °C"}, "caveat": "Within rev-vdW-DF2's window, a long dose of the precursor by itself favours solid C. It might go on decomposing on that solid, which the model can't show, so a real window may end far lower.", "solids_within_a_cycle": "At 225 °C rev-vdW-DF2 favours solid C after Ir(CH2CHCH2)3, by 0.97 eV an atom; and IrO2 after O2, by 0.47 eV an atom; and C after CH3OH, by 0.60 eV an atom. The model keeps such atoms on top, for another dose to remove, so a real film may be less pure, or that solid.", "self-limited growth, without the window's other conditions": {"rev-vdW-DF2": "75 to 325 °C", "r²SCAN+rVV10": "125 to 300 °C", "optB88-vdW": "100 to 300 °C", "RPBE": "none"}}}